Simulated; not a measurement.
{"formula": "C7HClKNO4", "space_group": "P2_1/c", "property": "effective masses", "method": {"name": "r²SCAN+rVV10 without spin–orbit coupling or phonons, as the bare bands' conductivity masses, averaged over each edge's carriers at 300 K", "program": "The DFT code and BoltzTraP2 26.3.1"}, "notes": ["A carrier's mass is the harmonic mean over directions.", "The distance to the next band is the least at one k-point, among the states within 0.1 eV of the edge.", "The remaining notes are on the crystal's structure and ground state.", "The gap in r²SCAN+rVV10 is typically 20 to 30% too narrow, by our tests."], "caution": "Some of these results are doubtful; see the notes after them.", "structure": {"cell": {"a": 6.958, "b": 16.977, "c": 6.784, "beta": 101.19}, "sites": [["K", "4e", 0.1503, 0.0617, 0.2805], ["C", "4e", 0.1781, 0.7011, 0.5121], ["C", "4e", 0.2107, 0.6555, 0.0253], ["C", "4e", 0.2729, 0.6202, 0.5721], ["C", "4e", 0.2907, 0.7306, 0.0726], ["C", "4e", 0.4251, 0.1856, 0.7617], ["C", "4e", 0.4693, 0.6184, 0.687], ["C", "4e", 0.4869, 0.7346, 0.1846], ["O", "4e", 0.0077, 0.6995, 0.4144], ["O", "4e", 0.1756, 0.561, 0.5207], ["O", "4e", 0.2458, 0.1826, 0.6588], ["O", "4e", 0.41, 0.1768, 0.2572], ["N", "4e", 0.1468, 0.5931, 0.9858], ["H", "4e", 0.177, 0.2346, 0.6418], ["Cl", "4e", 0.4286, 0.0285, 0.7379]], "relaxed_in": "r²SCAN+rVV10", "starting_structure": "a measured one from the Crystallography Open Database"}, "values": {"electron_mass_mₑ": 5.2, "electron_masses_by_direction_mₑ": {"at 12° from [101]": 2.3, "at 14° from [10−1]": 9.6, "along b": 23}, "electron_density_of_states_mass_mₑ": 6.4, "effective_density_of_conduction_states_at_300_K_per_cm3": 4.1e+20, "conduction_bottom_at": "Γ", "distance_to_the_next_conduction_band_eV": 0.0, "hole_mass_mₑ": 9.3, "hole_masses_by_direction_mₑ": {"at 3° from c": 6.5, "along b": 6.8, "at 3° from the normal to the bc plane": 42}, "hole_density_of_states_mass_mₑ": 8.9, "effective_density_of_valence_states_at_300_K_per_cm3": 6.7e+20, "valence_top_at": "Γ", "distance_to_the_next_valence_band_eV": 0.0}, "ground_state": {"method": "r²SCAN+rVV10", "program": "dft", "energy_above_hull_meV_per_atom": 339, "magnetic_order": "none"}, "notes_on_the_results": {"notes": ["A check of the slopes at some points suggests that the interpolation makes the holes about 8% too heavy.", "The remaining notes are on the crystal's structure and ground state.", "Its volume ends 6% smaller than in the measured structure from which it began."], "on_the_method": {"known_error": "We have no test on bands as narrow as its electrons' and holes', whose masses depend strongly on the functional, and whose real carriers often hop as small polarons."}}, "run_times": {"this_property": ["r²SCAN+rVV10 single point with band energies, 6 runs (60 atoms, 16 k-points): from 14 s (bands at 1 k-point) to 3.3 min (bands at 320 k-points) on 16 vCPUs (AMD EPYC), summing to 8.8 min.", "BoltzTraP2, band interpolation and Boltzmann transport (60 atoms, 8 bands, 421 irreducible k-points): 3 s on 4 vCPUs (AMD EPYC).", "Together these used 2.4 vCPU-hours."]}}